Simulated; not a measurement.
{"material": "amorphous TiO₂ on SiGe", "family": "amorphous insulators on silicon, germanium and other cubic channels", "design": {"channel": "SiGe", "host": "Ti", "guest": null, "share": 0.2, "nitrogen": 0}, "what": "one periodic stack of amorphous TiO₂ and SiGe(001), with two interfaces", "formula": "Ti40Ge44O96Si44", "method": "A stack is periodic, with two abrupt interfaces on SiGe(001), and has no native oxide, interlayer, hydrogen or fixed charge. The insulator has just enough extra anions to take the electrons of the faces' cut bonds. The channel is an unstrained, ordered cell of eight atoms, and not a random alloy. The insulator was melted and quenched between the faces by the learned potential PET-MAD, with every mass set to 25 u, under restraints that keep the channel whole, its back bonds free of anions, the anions apart and the film unpolarised. Then r²SCAN relaxed it for up to about eight steps at one k-point, with the channel's inner planes held, and lined up the two sides by the potentials at their atoms. The insulator's edges are medians over 6 cells of the glass alone, which PET-MAD quenched and r²SCAN relaxed. They are from PBE0 with 1/ε∞ of exact exchange, in one snapshot of PET-MAD's zero-point and 300 K vibrations. The channel's edges are HSE06's at r²SCAN's lattice, with the valence edge raised as spin–orbit coupling raises r²SCAN's. The code is our DFT code, but for the channel's lattice and spin–orbit shift and the glass's ε∞, which are VASP's.", "check_against_measurements": {"summary": "This method failed its check, against internal photoemission from one group on 12 channels and photoemission from seven groups on silicon. Between channels, a change in the insulator's conduction edge over the channel's valence edge was 0.68 eV off (root mean square), where 0.5 was allowed and predicting no change gives 0.70. A change of insulator was 0.69 eV off for electrons, against 0.64, and 0.87 for holes, against 0.92. Without silica, both were about twice as far off as predicting no change. Against internal photoemission, the conduction edges of insulators other than silica lay 0.5 eV too low on silicon, on average, and 0.5 eV too high on germanium. Barriers for holes were 0.7 eV too high on average, and Al₂O₃'s and HfO₂'s on silicon 0.9 to 2.3 eV too high. Nine of the alloy channels weren't compared, SiGe among them. The channel's gap, which the barrier for electrons subtracts, is unchecked, as are the density, the permittivity and the bonds.", "properties": {}}, "caveats": ["The potential feels no long-range field, and it sets where the ions near the interface end up, and so the interface's dipole. Melting eight pairs again in r²SCAN moved their mean barriers by up to 0.7 eV, and the standard errors leave that out.", "A stack has a gap if r²SCAN gives it over 0.3 eV at its one k-point. The others are averaged in, and the mean is unsound if they are the majority.", "By our own rule, a cell is partly crystallised if its cations' strongest Bragg peak is over half a perfect crystal's. Glassy ones have 0.15 to 0.4 of it, and some lie between.", "The hybrid's gaps of these glasses can miss those of real films by about 2 eV either way. Silica's is 9.9 eV against a measured 8.9 (Afanas'ev and Stesmans, 2000)."], "this_stack": {"electron_barrier_ev": 0.337, "hole_barrier_ev": 3.443, "r2scan_gap_at_one_k_point_ev": 0.575}, "mean_of_all_stacks": {"electron_barrier_ev": 0.527, "hole_barrier_ev": 3.253, "percent_with_a_gap": 90.0}, "partly_crystallised": false, "strongest_bragg_peak_of_the_cations": 0.196, "mean_atom_of_the_channel_faces": {"bonds_to_insulator_anions": 2.062, "bonds_to_insulator_cations": 0.0, "bonds_along_the_face": 0.0, "share_with_under_four_bonds": 0.0}, "largest_force_left_ev_angstrom": 0.093, "quench_ps": 14.4, "structure_from_learned_potential": {"lattice_angstrom": [[11.106, 0.0, 0.0], [0.0, 11.106, 0.0], [0.0, 0.0, 30.712]], "sites_fractional": [["Si", 0.0548, 0.0492, 0.4541], ["Ge", 0.2584, 0.2508, 0.4344], ["Si", 0.9879, 0.4602, 0.448], ["Ge", 0.2672, 0.7705, 0.4517], ["Si", 0.4843, 0.9693, 0.4504], ["Ge", 0.764, 0.2656, 0.4576], ["Si", 0.4634, 0.448, 0.4603], ["Ge", 0.7589, 0.7412, 0.4466], ["Si", 0.1182, 0.3728, 0.3977], ["Ge", 0.3926, 0.1112, 0.4019], ["Si", 0.1226, 0.8838, 0.4087], ["Ge", 0.3843, 0.6141, 0.4127], ["Si", 0.6164, 0.3712, 0.4114], ["Ge", 0.8839, 0.1231, 0.4114], ["Si", 0.6242, 0.8694, 0.4055], ["Ge", 0.8852, 0.6096, 0.4051], ["Si", 0.9954, 0.2429, 0.3595], ["Ge", 0.2471, 0.9984, 0.3603], ["Si", 0.0039, 0.7502, 0.3634], ["Ge", 0.2503, 0.5074, 0.3616], ["Si", 0.5082, 0.2494, 0.3614], ["Ge", 0.7494, 0.0023, 0.3638], ["Si", 0.5016, 0.7424, 0.363], ["Ge", 0.7415, 0.4959, 0.3628], ["Si", 0.1223, 0.125, 0.3164], ["Ge", 0.3778, 0.375, 0.3164], ["Si", 0.1223, 0.625, 0.3164], ["Ge", 0.3778, 0.875, 0.3164], ["Si", 0.6223, 0.125, 0.3164], ["Ge", 0.8778, 0.375, 0.3164], ["Si", 0.6223, 0.625, 0.3164], ["Ge", 0.8778, 0.875, 0.3164], ["Si", 0.0027, 0.0, 0.2712], ["Ge", 0.2472, 0.25, 0.2712], ["Si", 0.0027, 0.5, 0.2712], ["Ge", 0.2472, 0.75, 0.2712], ["Si", 0.5027, 0.0, 0.2712], ["Ge", 0.7472, 0.25, 0.2712], ["Si", 0.5027, 0.5, 0.2712], ["Ge", 0.7472, 0.75, 0.2712], ["Si", 0.1223, 0.375, 0.226], ["Ge", 0.3778, 0.125, 0.226], ["Si", 0.1223, 0.875, 0.226], ["Ge", 0.3778, 0.625, 0.226], ["Si", 0.6223, 0.375, 0.226], ["Ge", 0.8778, 0.125, 0.226], ["Si", 0.6223, 0.875, 0.226], ["Ge", 0.8778, 0.625, 0.226], ["Si", 0.0027, 0.25, 0.1808], ["Ge", 0.2472, 0.0, 0.1808], ["Si", 0.0027, 0.75, 0.1808], ["Ge", 0.2472, 0.5, 0.1808], ["Si", 0.5027, 0.25, 0.1808], ["Ge", 0.7472, 0.0, 0.1808], ["Si", 0.5027, 0.75, 0.1808], ["Ge", 0.7472, 0.5, 0.1808], ["Si", 0.1223, 0.125, 0.1356], ["Ge", 0.3778, 0.375, 0.1356], ["Si", 0.1223, 0.625, 0.1356], ["Ge", 0.3778, 0.875, 0.1356], ["Si", 0.6223, 0.125, 0.1356], ["Ge", 0.8778, 0.375, 0.1356], ["Si", 0.6223, 0.625, 0.1356], ["Ge", 0.8778, 0.875, 0.1356], ["Si", 0.9987, 0.0031, 0.0921], ["Ge", 0.2514, 0.2426, 0.0906], ["Si", 0.0006, 0.5007, 0.0903], ["Ge", 0.2486, 0.7469, 0.0884], ["Si", 0.5026, 0.9993, 0.0893], ["Ge", 0.7417, 0.2495, 0.0865], ["Si", 0.5019, 0.4982, 0.0893], ["Ge", 0.7477, 0.748, 0.0906], ["Si", 0.1108, 0.3616, 0.049], ["Ge", 0.3963, 0.1381, 0.0428], ["Si", 0.1185, 0.8815, 0.0482], ["Ge", 0.3801, 0.6194, 0.0418], ["Si", 0.6061, 0.3691, 0.0396], ["Ge", 0.8776, 0.1207, 0.0436], ["Si", 0.619, 0.8663, 0.0448], ["Ge", 0.8772, 0.6248, 0.0447], ["Si", 0.0181, 0.224, 0.9986], ["Ge", 0.2326, 0.0272, 0.0054], ["Si", 0.9812, 0.7762, 0.0041], ["Ge", 0.2515, 0.4657, 0.0055], ["Si", 0.4779, 0.3159, 0.9769], ["Ge", 0.764, 0.9744, 0.9987], ["Si", 0.5249, 0.726, 0.9971], ["Ge", 0.7286, 0.5158, 0.9996], ["O", 0.957, 0.8318, 0.5725], ["Ti", 0.8117, 0.3293, 0.6689], ["O", 0.0728, 0.6332, 0.7236], ["Ti", 0.5449, 0.3426, 0.7901], ["O", 0.5221, 0.2971, 0.8451], ["O", 0.6546, 0.6829, 0.6624], ["O", 0.3536, 0.3516, 0.4662], ["Ti", 0.3026, 0.8113, 0.6622], ["Ti", 0.5081, 0.3059, 0.6509], ["Ti", 0.4487, 0.0174, 0.6136], ["O", 0.2079, 0.4503, 0.6927], ["O", 0.9476, 0.2703, 0.9561], ["O", 0.7866, 0.1222, 0.7946], ["Ti", 0.6451, 0.805, 0.6237], ["O", 0.2859, 0.9639, 0.626], ["Ti", 0.5112, 0.8982, 0.7226], ["Ti", 0.2486, 0.2784, 0.7047], ["Ti", 0.9513, 0.8079, 0.9119], ["O", 0.2609, 0.9526, 0.9553], ["O", 0.3449, 0.9355, 0.7111], ["O", 0.6491, 0.3573, 0.675], ["Ti", 0.5654, 0.4086, 0.8876], ["O", 0.0712, 0.7276, 0.8097], ["O", 0.7591, 0.9112, 0.6391], ["Ti", 0.0169, 0.581, 0.8299], ["Ti", 0.8563, 0.2582, 0.8253], ["O", 0.2193, 0.8481, 0.7772], ["O", 0.1098, 0.0203, 0.7147], ["O", 0.1755, 0.0473, 0.8101], ["O", 0.1218, 0.1299, 0.9844], ["Ti", 0.2245, 0.6811, 0.7668], ["O", 0.1963, 0.1825, 0.6603], ["O", 0.503, 0.1401, 0.6466], ["O", 0.2807, 0.1647, 0.7522], ["Ti", 0.1325, 0.8969, 0.8317], ["O", 0.3866, 0.3977, 0.7827], ["O", 0.2625, 0.7143, 0.9147], ["O", 0.8199, 0.1658, 0.6753], ["O", 0.8444, 0.6573, 0.814], ["O", 0.7445, 0.8958, 0.7974], ["O", 0.3794, 0.8798, 0.4678], ["O", 0.728, 0.1361, 0.5882], ["Ti", 0.2892, 0.4612, 0.8242], ["Ti", 0.8781, 0.8121, 0.7892], ["O", 0.5357, 0.7684, 0.8466], ["O", 0.162, 0.5249, 0.7857], ["Ti", 0.3332, 0.5452, 0.6718], ["Ti", 0.825, 0.0622, 0.6308], ["O", 0.6627, 0.6718, 0.4854], ["Ti", 0.1387, 0.6162, 0.9183], ["O", 0.8855, 0.3855, 0.8674], ["O", 0.6414, 0.53, 0.8603], ["O", 0.8824, 0.8653, 0.9763], ["O", 0.4616, 0.7918, 0.9569], ["O", 0.634, 0.6386, 0.9818], ["Ti", 0.1347, 0.0292, 0.6545], ["O", 0.7307, 0.3572, 0.796], ["O", 0.7634, 0.5602, 0.7326], ["O", 0.8536, 0.1466, 0.8728], ["O", 0.2829, 0.5029, 0.5486], ["O", 0.4664, 0.1032, 0.5645], ["Ti", 0.9015, 0.9026, 0.5223], ["Ti", 0.6183, 0.0507, 0.5438], ["Ti", 0.4813, 0.9199, 0.8441], ["O", 0.418, 0.5044, 0.8637], ["O", 0.637, 0.9969, 0.7223], ["O", 0.8852, 0.3718, 0.4673], ["O", 0.5716, 0.9197, 0.5819], ["O", 0.7383, 0.7069, 0.5769], ["O", 0.3525, 0.6383, 0.8013], ["O", 0.8251, 0.881, 0.8864], ["O", 0.3903, 0.4322, 0.6267], ["O", 0.5616, 0.3443, 0.5859], ["O", 0.486, 0.9629, 0.7843], ["O", 0.0786, 0.8828, 0.8888], ["Ti", 0.3456, 0.8597, 0.9211], ["O", 0.8271, 0.3463, 0.6112], ["O", 0.0013, 0.2232, 0.8073], ["Ti", 0.6114, 0.6163, 0.7146], ["O", 0.9764, 0.6578, 0.887], ["O", 0.5626, 0.2005, 0.7637], ["O", 0.6304, 0.0386, 0.8501], ["O", 0.882, 0.8003, 0.4774], ["O", 0.2971, 0.6944, 0.7117], ["Ti", 0.236, 0.0023, 0.7497], ["O", 0.9368, 0.4074, 0.6972], ["Ti", 0.0058, 0.7499, 0.6916], ["O", 0.5146, 0.4254, 0.9442], ["Ti", 0.6383, 0.0616, 0.7775], ["O", 0.4056, 0.3054, 0.6964], ["O", 0.317, 0.8901, 0.8571], ["O", 0.0808, 0.5073, 0.4844], ["Ti", 0.7677, 0.5215, 0.7888], ["O", 0.5603, 0.7537, 0.7404], ["O", 0.9083, 0.8199, 0.7309], ["Ti", 0.1608, 0.217, 0.7981], ["O", 0.5125, 0.48, 0.5088], ["O", 0.174, 0.5032, 0.9571], ["O", 0.4778, 0.9808, 0.9033], ["O", 0.7592, 0.9657, 0.5287], ["O", 0.5851, 0.536, 0.7809], ["O", 0.493, 0.8637, 0.6565], ["Ti", 0.6499, 0.5994, 0.5377], ["O", 0.7427, 0.4699, 0.5428], ["Ti", 0.7156, 0.3172, 0.5669], ["Ti", 0.9077, 0.6884, 0.5903], ["O", 0.2256, 0.3115, 0.8379], ["O", 0.1225, 0.3126, 0.7472], ["O", 0.0444, 0.7226, 0.9605], ["O", 0.3375, 0.3372, 0.9885], ["O", 0.701, 0.0354, 0.9499], ["O", 0.9444, 0.4736, 0.7856], ["O", 0.7869, 0.4622, 0.9494], ["O", 0.0231, 0.5962, 0.5655], ["O", 0.1477, 0.5302, 0.8653], ["O", 0.9643, 0.9355, 0.8172], ["Ti", 0.1524, 0.5857, 0.529], ["O", 0.2052, 0.7221, 0.5022], ["O", 0.9237, 0.6794, 0.6482], ["O", 0.6759, 0.2723, 0.9057], ["O", 0.5176, 0.6119, 0.5762], ["O", 0.1568, 0.1505, 0.463], ["O", 0.9918, 0.0436, 0.6265], ["Ti", 0.8324, 0.3302, 0.9187], ["O", 0.3144, 0.6742, 0.6319], ["O", 0.495, 0.1886, 0.951], ["O", 0.1318, 0.838, 0.6652], ["O", 0.7115, 0.2338, 0.5118], ["O", 0.5585, 0.0371, 0.4875], ["Ti", 0.8079, 0.0059, 0.8465], ["Ti", 0.4342, 0.4762, 0.5698], ["Ti", 0.0486, 0.4597, 0.735], ["O", 0.4762, 0.5374, 0.698], ["Ti", 0.5944, 0.1038, 0.9141], ["Ti", 0.5095, 0.613, 0.8298], ["O", 0.0105, 0.0114, 0.5019]]}, "structure_after_r2scan": {"lattice_angstrom": [[11.106, 0.0, 0.0], [0.0, 11.106, 0.0], [0.0, 0.0, 30.712]], "sites_fractional": [["Si", 0.0587, 0.0517, 0.4532], ["Ge", 0.2602, 0.2546, 0.4359], ["Si", 0.9901, 0.4634, 0.4485], ["Ge", 0.2729, 0.7781, 0.4522], ["Si", 0.4882, 0.9726, 0.4494], ["Ge", 0.7672, 0.2731, 0.4561], ["Si", 0.4643, 0.4521, 0.4599], ["Ge", 0.7589, 0.7482, 0.4454], ["Si", 0.1203, 0.3742, 0.3987], ["Ge", 0.3931, 0.1159, 0.4028], ["Si", 0.1278, 0.8864, 0.409], ["Ge", 0.3836, 0.6179, 0.414], ["Si", 0.6167, 0.3737, 0.4115], ["Ge", 0.886, 0.1264, 0.4124], ["Si", 0.6256, 0.8725, 0.4043], ["Ge", 0.8869, 0.6139, 0.4063], ["Si", 0.9971, 0.2455, 0.3596], ["Ge", 0.2497, 0.001, 0.3601], ["Si", 0.006, 0.753, 0.3633], ["Ge", 0.2513, 0.5083, 0.3616], ["Si", 0.5092, 0.2507, 0.361], ["Ge", 0.7521, 0.0048, 0.3631], ["Si", 0.5019, 0.7433, 0.3627], ["Ge", 0.7439, 0.4978, 0.3629], ["Si", 0.1223, 0.125, 0.3164], ["Ge", 0.3778, 0.375, 0.3164], ["Si", 0.1223, 0.625, 0.3164], ["Ge", 0.3778, 0.875, 0.3164], ["Si", 0.6223, 0.125, 0.3164], ["Ge", 0.8778, 0.375, 0.3164], ["Si", 0.6223, 0.625, 0.3164], ["Ge", 0.8778, 0.875, 0.3164], ["Si", 0.0027, 0.0, 0.2712], ["Ge", 0.2472, 0.25, 0.2712], ["Si", 0.0027, 0.5, 0.2712], ["Ge", 0.2472, 0.75, 0.2712], ["Si", 0.5027, 0.0, 0.2712], ["Ge", 0.7472, 0.25, 0.2712], ["Si", 0.5027, 0.5, 0.2712], ["Ge", 0.7472, 0.75, 0.2712], ["Si", 0.1223, 0.375, 0.226], ["Ge", 0.3778, 0.125, 0.226], ["Si", 0.1223, 0.875, 0.226], ["Ge", 0.3778, 0.625, 0.226], ["Si", 0.6223, 0.375, 0.226], ["Ge", 0.8778, 0.125, 0.226], ["Si", 0.6223, 0.875, 0.226], ["Ge", 0.8778, 0.625, 0.226], ["Si", 0.0027, 0.25, 0.1808], ["Ge", 0.2472, 0.0, 0.1808], ["Si", 0.0027, 0.75, 0.1808], ["Ge", 0.2472, 0.5, 0.1808], ["Si", 0.5027, 0.25, 0.1808], ["Ge", 0.7472, 0.0, 0.1808], ["Si", 0.5027, 0.75, 0.1808], ["Ge", 0.7472, 0.5, 0.1808], ["Si", 0.1223, 0.125, 0.1356], ["Ge", 0.3778, 0.375, 0.1356], ["Si", 0.1223, 0.625, 0.1356], ["Ge", 0.3778, 0.875, 0.1356], ["Si", 0.6223, 0.125, 0.1356], ["Ge", 0.8778, 0.375, 0.1356], ["Si", 0.6223, 0.625, 0.1356], ["Ge", 0.8778, 0.875, 0.1356], ["Si", 0.9978, 0.0046, 0.0926], ["Ge", 0.2494, 0.2461, 0.091], ["Si", 0.9989, 0.5039, 0.0906], ["Ge", 0.2473, 0.7497, 0.0893], ["Si", 0.4993, 0.0032, 0.09], ["Ge", 0.7404, 0.2522, 0.0877], ["Si", 0.4992, 0.5026, 0.0897], ["Ge", 0.7486, 0.7499, 0.0906], ["Si", 0.1129, 0.3699, 0.0492], ["Ge", 0.3991, 0.1464, 0.0433], ["Si", 0.1211, 0.8862, 0.0485], ["Ge", 0.3803, 0.6287, 0.0419], ["Si", 0.6086, 0.3759, 0.0413], ["Ge", 0.8793, 0.128, 0.0449], ["Si", 0.6212, 0.8744, 0.0462], ["Ge", 0.8829, 0.6322, 0.0433], ["Si", 0.0216, 0.2313, 0.0006], ["Ge", 0.2356, 0.0346, 0.0086], ["Si", 0.9847, 0.7874, 0.0033], ["Ge", 0.2521, 0.4772, 0.0063], ["Si", 0.4766, 0.3219, 0.982], ["Ge", 0.7669, 0.9823, 0.0014], ["Si", 0.5285, 0.7363, 0.9992], ["Ge", 0.7291, 0.5239, 0.0024], ["O", 0.9677, 0.8473, 0.5733], ["Ti", 0.8285, 0.3608, 0.668], ["O", 0.0872, 0.672, 0.723], ["Ti", 0.5739, 0.3848, 0.7901], ["O", 0.5574, 0.3406, 0.8447], ["O", 0.6557, 0.7128, 0.656], ["O", 0.3541, 0.3566, 0.4681], ["Ti", 0.3214, 0.8442, 0.6606], ["Ti", 0.5261, 0.3366, 0.6514], ["Ti", 0.4633, 0.0523, 0.6102], ["O", 0.2244, 0.4849, 0.6914], ["O", 0.9523, 0.2804, 0.958], ["O", 0.7965, 0.1571, 0.7953], ["Ti", 0.6582, 0.8431, 0.6187], ["O", 0.3023, 0.9977, 0.6233], ["Ti", 0.5246, 0.9384, 0.7199], ["Ti", 0.2628, 0.3101, 0.7029], ["Ti", 0.9627, 0.8357, 0.9098], ["O", 0.2722, 0.9641, 0.9573], ["O", 0.3576, 0.9731, 0.7089], ["O", 0.6668, 0.3862, 0.6768], ["Ti", 0.5737, 0.4392, 0.8939], ["O", 0.1142, 0.7592, 0.8131], ["O", 0.7724, 0.943, 0.6374], ["Ti", 0.0445, 0.6181, 0.828], ["Ti", 0.8674, 0.2912, 0.8257], ["O", 0.2388, 0.8853, 0.7747], ["O", 0.1206, 0.0527, 0.7112], ["O", 0.1834, 0.0803, 0.8082], ["O", 0.1238, 0.1353, 0.9867], ["Ti", 0.2528, 0.7155, 0.7679], ["O", 0.2125, 0.2154, 0.6582], ["O", 0.5182, 0.1719, 0.6452], ["O", 0.2933, 0.1976, 0.7506], ["Ti", 0.1692, 0.9268, 0.8334], ["O", 0.417, 0.4404, 0.7824], ["O", 0.2713, 0.7379, 0.9125], ["O", 0.8407, 0.1976, 0.6739], ["O", 0.8669, 0.7002, 0.8079], ["O", 0.7462, 0.933, 0.7956], ["O", 0.3853, 0.8856, 0.4701], ["O", 0.7458, 0.17, 0.5887], ["Ti", 0.3118, 0.4936, 0.8225], ["Ti", 0.8815, 0.8564, 0.7831], ["O", 0.5505, 0.8048, 0.8505], ["O", 0.1893, 0.5583, 0.7828], ["Ti", 0.3538, 0.578, 0.6717], ["Ti", 0.8418, 0.0945, 0.629], ["O", 0.6557, 0.6868, 0.4843], ["Ti", 0.1495, 0.6384, 0.9177], ["O", 0.8801, 0.4085, 0.87], ["O", 0.6451, 0.5751, 0.8756], ["O", 0.8855, 0.8783, 0.9772], ["O", 0.471, 0.8046, 0.9577], ["O", 0.6345, 0.6456, 0.9838], ["Ti", 0.1512, 0.0611, 0.6514], ["O", 0.7583, 0.3978, 0.7915], ["O", 0.778, 0.6011, 0.727], ["O", 0.8628, 0.1743, 0.8732], ["O", 0.2884, 0.5174, 0.5503], ["O", 0.4841, 0.1395, 0.5616], ["Ti", 0.905, 0.9134, 0.523], ["Ti", 0.6327, 0.0878, 0.5374], ["Ti", 0.5011, 0.9551, 0.844], ["O", 0.4307, 0.5315, 0.866], ["O", 0.6477, 0.0398, 0.7211], ["O", 0.8866, 0.3773, 0.4694], ["O", 0.5805, 0.9519, 0.5804], ["O", 0.7476, 0.7316, 0.5746], ["O", 0.3747, 0.6758, 0.8039], ["O", 0.8342, 0.912, 0.8869], ["O", 0.4113, 0.4634, 0.6277], ["O", 0.5786, 0.37, 0.5873], ["O", 0.4986, 0.9975, 0.7836], ["O", 0.0865, 0.9151, 0.8869], ["Ti", 0.3608, 0.8798, 0.9225], ["O", 0.8398, 0.3822, 0.6107], ["O", 0.017, 0.2683, 0.8103], ["Ti", 0.6265, 0.6577, 0.7093], ["O", 0.9924, 0.6873, 0.8833], ["O", 0.5782, 0.2394, 0.7647], ["O", 0.6381, 0.0673, 0.8512], ["O", 0.8733, 0.808, 0.4805], ["O", 0.3183, 0.7299, 0.7108], ["Ti", 0.2456, 0.0363, 0.7471], ["O", 0.9533, 0.4416, 0.6963], ["Ti", 0.022, 0.7854, 0.689], ["O", 0.5131, 0.4331, 0.9484], ["Ti", 0.6485, 0.0976, 0.7774], ["O", 0.42, 0.3364, 0.6964], ["O", 0.3235, 0.9207, 0.8563], ["O", 0.0814, 0.5111, 0.4859], ["Ti", 0.7965, 0.5625, 0.7821], ["O", 0.5799, 0.7938, 0.7365], ["O", 0.9241, 0.8654, 0.7253], ["Ti", 0.1742, 0.2501, 0.7965], ["O", 0.5167, 0.4851, 0.5084], ["O", 0.1814, 0.5267, 0.9573], ["O", 0.4825, 0.0033, 0.9033], ["O", 0.772, 0.9941, 0.5327], ["O", 0.6179, 0.5804, 0.7893], ["O", 0.5065, 0.9002, 0.6553], ["Ti", 0.6579, 0.6207, 0.537], ["O", 0.7543, 0.4915, 0.54], ["Ti", 0.7287, 0.343, 0.5667], ["Ti", 0.9168, 0.7053, 0.5905], ["O", 0.2533, 0.3401, 0.8339], ["O", 0.1375, 0.3466, 0.7457], ["O", 0.0502, 0.7439, 0.9582], ["O", 0.3341, 0.3475, 0.9889], ["O", 0.7061, 0.0498, 0.9529], ["O", 0.9694, 0.514, 0.7835], ["O", 0.784, 0.4686, 0.9514], ["O", 0.0321, 0.6104, 0.5674], ["O", 0.1616, 0.5519, 0.864], ["O", 0.9658, 0.963, 0.8154], ["Ti", 0.1556, 0.5946, 0.5286], ["O", 0.2061, 0.7308, 0.5027], ["O", 0.9353, 0.7059, 0.6484], ["O", 0.6776, 0.2849, 0.9105], ["O", 0.5223, 0.6334, 0.5724], ["O", 0.1591, 0.1538, 0.4644], ["O", 0.0084, 0.0743, 0.6233], ["Ti", 0.8359, 0.3394, 0.9206], ["O", 0.3367, 0.705, 0.6316], ["O", 0.4974, 0.1981, 0.954], ["O", 0.1506, 0.8698, 0.6626], ["O", 0.71, 0.2439, 0.5119], ["O", 0.5672, 0.0426, 0.4858], ["Ti", 0.8233, 0.0332, 0.8458], ["Ti", 0.4425, 0.4954, 0.5675], ["Ti", 0.0702, 0.4973, 0.7316], ["O", 0.4926, 0.5669, 0.7016], ["Ti", 0.6036, 0.1248, 0.9176], ["Ti", 0.5343, 0.6444, 0.8371], ["O", 0.0176, 0.0133, 0.5017]]}, "definitions": "The barrier for holes is the channel's valence edge less the insulator's, and that for electrons is the insulator's conduction edge less the channel's. By our own rule, the glass's valence edge passes over one filled level for every 20 anions, which in oxides usually puts it 0.2 to 0.7 eV under the highest, and with nitrogen can put it further. Its conduction edge passes over up to as many empty levels that are spread over fewer than ten atoms.", "run_times": ["r²SCAN and HSE06 on the channel's crystal in our DFT code (8 atoms): 40 s on 16 vCPUs (AMD EPYC).", "melt, quench and vibrations of the glass with PET-MAD, 6 runs (105 atoms): 1,273 to 3,228 s each on 4 vCPUs (AMD EPYC, Intel Xeon).", "r²SCAN relaxation of the glass in our DFT code, 6 runs (105 atoms): 143 to 1,404 s each on 16 vCPUs (AMD EPYC, Intel Xeon).", "levels of the glass in our DFT code, once with HSE06 and twice with dielectric-dependent PBE0, 6 runs (105 atoms): 282 to 732 s each on 16 vCPUs (AMD EPYC).", "melt and quench of the insulator on the channel with PET-MAD, 10 runs (224 atoms): 685 to 1,403 s each on 16 vCPUs (AMD EPYC, Intel Xeon).", "r²SCAN relaxation of the stack in our DFT code, 10 runs (224 atoms): 160 to 587 s each on 16 vCPUs (AMD EPYC, Intel Xeon)."]}